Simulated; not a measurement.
{"formula": "LaNi2P4", "space_group": "I4/mmm", "property": "relaxed structure and formation energy", "method": {"name": "r²SCAN", "program": "dft", "known_error": "On compounds other than oxides and halides in our tests, it missed measured formation enthalpies by 0.06 eV per atom and volumes by 1.6% on average. Its competing phases and elements may have used any of our builds. Put on one zero, their energies agreed within 0.13 meV per atom in nine of ten, but about one magnetic run in fifty ended in another state."}, "notes": ["A learned potential took the relaxation's first steps, and DFT finished it. No distortion of lower symmetry was looked for, except any that an order of spins or orbitals brings, so the crystal may be unstable against one.", "The hull is built from a list of measured and predicted phases of these elements, in the same method. Most of those were relaxed by a learned potential and then loosely by DFT, which in a few left the potential's cell as it was.", "In our tests the cohesive energies of 22 transition metals missed by 0.4 eV per atom on average, and a compound carries its elements' errors in proportion.", "The states at the Fermi level are averaged over about 0.1 eV.", "The formation energy is relative to double hcp La, ferromagnetic fcc Ni and black P (measured enthalpies usually start from red P or else from white P, which lies higher).", "Our list of phases has no other structure of this formula, so none was compared."], "structure": {"cell": {"a": 6.553, "c": 5.428}, "sites": [["La", "2a", 0, 0, 0], ["Ni", "4d", 0, 0.5, 0.25], ["P", "8j", 0.2616, 0.5, 0]], "relaxed_in": "r²SCAN", "before_relaxation": {"source": "a calculated one from the Alexandria database", "space_group": "I4/mmm", "cell": {"a": 6.591, "c": 5.454}, "sites": [["La", "2a", 0, 0, 0], ["Ni", "4d", 0, 0.5, 0.25], ["P", "8j", 0.2625, 0.5, 0]]}}, "values": {"formation_energy_eV_per_atom": -0.821, "energy_above_hull_meV_per_atom": 45, "cohesive_energy_eV_per_atom": 4.65, "band_gap_eV": 0.0, "states_at_fermi_level_per_eV_per_atom": 0.24, "unenhanced_sommerfeld_coefficient_mJ_per_K2_per_mol_of_atoms": 0.58, "density_g_per_cm3": 5.42, "volume_Å3_per_atom": 16.65, "magnetic_order": "none", "dimensions_of_bonding": 3, "is_polar": false, "nearest_neighbours_Å": {"Ni–P": 2.19, "La–P": 3.13}, "neighbours": {"La": "16 P (8 at 3.13 and 8 at 3.70 Å) and 8 Ni at 3.55 Å", "Ni": "4 P at 2.19 Å, 2 Ni at 2.71 Å and 4 La at 3.55 Å [NiP₄ tetrahedron, angles 103 to 113°]", "P": "2 Ni at 2.19 Å, 2 P at 2.21 Å and 4 La (2 at 3.13 and 2 at 3.70 Å)"}, "lowest_mixture_of_other_formulas": [{"formula": "La6Ni6P17", "space_group": "I-43m", "share_of_atoms": 0.617, "formation_energy_eV_per_atom": -1.038, "structure_is_from": "the Materials Project"}, {"formula": "NiP2", "space_group": "Pnnm", "share_of_atoms": 0.246, "formation_energy_eV_per_atom": -0.436, "structure_is_by_analogy": true}, {"formula": "LaNi5P3", "space_group": "Cmcm", "share_of_atoms": 0.137, "formation_energy_eV_per_atom": -0.864, "structure_is_from": "the Materials Project"}], "energy_above_that_mixture_meV_per_atom": 45}, "notes_on_the_results": {"notes": ["Through its 16 P, La shares faces with 10 La and 8 Ni, edges with 4 La, and corners with 8 Ni. Through its 4 P, Ni shares faces with 4 La, edges with 2 Ni, and corners with 4 La.", "The NiP₂ in the mixture lies 20 meV per atom below a measured form, which is in space group C2/c (COD 1526196).", "The relaxed crystal is itself among the listed phases, one from Alexandria.", "No lower state came from starting with parallel spins."]}, "run_times": {"relaxation_and_ground_state": ["The learned potential PET-OMat, first guess at the structure, which DFT may not use (7 atoms): 12 s on 4 vCPUs (AMD EPYC).", "r²SCAN single point, 5 runs (7 atoms): from 7 s (256 k-points, spin-polarised, light settings) to 16 s (9×9×9 k-mesh) on 4 vCPUs, summing to 62 s.", "r²SCAN relaxation (7 atoms, 7×7×7 k-mesh, 6 steps): 7 s on 4 vCPUs (Intel Xeon 6975P-C).", "r²SCAN single point with band energies (7 atoms, 360 k-points, bands at 163 k-points): 17 s on 4 vCPUs (AMD EPYC).", "Together these used 6.5 vCPU-minutes."]}}